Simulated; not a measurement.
{"formula": "Ta4Nb3Co6", "space_group": "R-3m", "property": "electric field gradients and quadrupole couplings", "method": {"name": "r²SCAN", "program": "dft", "known_error": "In our tests on 74 crystals, none a known magnet or with a U, 83 quadrupole couplings lay typically 10% from the measured ones, but small ones can be far off, and in four salts with nearly degenerate d orbitals Fe's Mössbauer splittings were mostly 1.6 to 3 times too large."}, "notes": ["The gradients are for atoms at rest. Vzz is the tensor's principal value of largest size. A coupling is the size of eQVzz/h, for the isotope's tabulated quadrupole moment Q (Stone, IAEA, INDC(NDS)-0833, 2021). A site's number counts its element's sites in the structure's order.", "Spin–orbit coupling is left out, which can move the gradients at and beside Ta. In our tests it moved some heavy elements' by next to nothing, and Bi's in Bi₂Se₃ by over half.", "The remaining notes are on the crystal's structure and ground state.", "r²SCAN puts the magnetic metals Cr, Fe and Co too low in energy beside many of their compounds, so one that has been made can seem unstable, most of all where that element is among its competing phases."], "caution": "Some of these results are doubtful; see the notes after them.", "structure": {"cell": {"a": 4.963, "c": 25.958}, "sites": [["Ta", "6c", 0, 0, 0.1654], ["Ta", "6c", 0, 0, 0.3471], ["Nb", "3a", 0, 0, 0], ["Nb", "6c", 0, 0, 0.4514], ["Co", "18h", 0.1623, 0.8377, 0.7446]], "relaxed_in": "r²SCAN", "starting_structure": "a calculated one from the Open Quantum Materials Database"}, "values": {"sites": {"Ta1": {"Vzz_1e21_V_per_m2": -12.5, "asymmetry": 0.13, "isotope": "181Ta", "quadrupole_coupling_size_MHz": 958, "highest_NQR_line_MHz": 205}, "Ta2": {"Vzz_1e21_V_per_m2": 1.51, "asymmetry": 0.58, "isotope": "181Ta", "quadrupole_coupling_size_MHz": 116, "highest_NQR_line_MHz": 23.9}, "Nb1": {"Vzz_1e21_V_per_m2": -0.79, "asymmetry": 0.14, "Vzz_axis": "at 77° to its shortest bond (to Co)", "isotope": "93Nb", "quadrupole_coupling_size_MHz": 6.12, "highest_NQR_line_MHz": 1.02}, "Nb2": {"Vzz_1e21_V_per_m2": 13.0, "asymmetry": 0.03, "Vzz_axis": "along c (along its bonds to Nb and Ta)", "isotope": "93Nb", "quadrupole_coupling_size_MHz": 100, "highest_NQR_line_MHz": 16.7}, "Co": {"Vzz_1e21_V_per_m2": -2.2, "asymmetry": 0.14, "isotope": "59Co", "quadrupole_coupling_size_MHz": 22.4, "highest_NQR_line_MHz": 4.79}}}, "ground_state": {"method": "r²SCAN", "program": "dft", "energy_above_hull_meV_per_atom": 54, "magnetic_order": "ferrimagnetic", "kind_of_order_is_decided_in_this_method": false}, "notes_on_the_results": {"notes": ["By Löwdin's projections, Nb1's d orbitals hold 4.59 electrons, and dxy + dx²−y² − (dxz + dyz)/2 − dz² is −0.01, with z along the axis of Vzz; Nb2's d orbitals hold 4.46 electrons, and dxy + dx²−y² − (dxz + dyz)/2 − dz² is −0.23, with z along the axis of Vzz. These counts move charge from anions to cations, so they compare only between sites with like neighbours, and to about 0.03 electron. A positive imbalance makes Vzz more positive, but uneven p orbitals, which aren't counted, often outweigh it.", "At Ta1, Ta2 and Co, a coarser mesh of k-points may change the gradient by up to a quarter, or by 0.04 × 10²¹ V/m² where it is small.", "The gradients are those of the magnetic state, whose order, uneven filling of the orbitals or slight distortion can give a site a gradient or an asymmetry that the structure's symmetry forbids. Where it makes a site's atoms differ, the largest is given. Vzz runs from −2.20 to −1.48 at Co. An NQR line leaves out the hyperfine field of that order, which would split it.", "The remaining notes are on the crystal's structure and ground state.", "Another structure of this formula, one from OQMD in space group R-3m too but with its atoms arranged differently, lies 9 meV per atom below the crystal.", "The magnetic order is undecided, since the lowest states are too close to rank with confidence. DFT often gives a metal weak moments that the real one lacks, so this one's may not be real.", "In its magnetic order, a distortion strains the crystal by up to 0.8%, which is averaged out in the structure that is given."]}, "run_times": {"this_property": ["r²SCAN single point with electric field gradients, 2 runs (13 atoms, spin-polarised): 92 s (500 k-points) and 3.0 min (1,014 k-points) on 16 vCPUs (AMD EPYC).", "r²SCAN single point (13 atoms, 500 k-points, spin-polarised): 75 s on 16 vCPUs (AMD EPYC).", "Together these used 93 vCPU-minutes."]}}